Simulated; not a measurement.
{"film": "amorphous In–Zn oxide (In:Zn = 2:1)", "defect": "one added H", "method": "Plane-wave PAW DFT in VASP 6.6.1, with the potentials In_d, Ga_d_GW, Zn, O and H, at 450 eV, in a periodic amorphous cell of about 72 metal atoms, made self-consistent at the one k-point (¼, ¼, ¼). Each run begins with a rough one in PBEsol, which in a charged cell gives a BRMIX warning, as it starts from neutral atoms. Every run is a single point at a structure that r²SCAN relaxed in our DFT code, in a cell that a learned potential had quenched. A defect's structure is a minimum from a search about one site. It needn't be the lowest there, nor its charge the stable one. The cell has one defect for about 100 O, and a uniform background cancels any charge. Its O are matched to the perfect film's by the least movement, which also names any vacant site, and a distance from the defect is from the nearest of that site and its H. The O K edge is the absorption of X-rays by one O's 1s electron, in the dipole approximation, as the mean of three polarisations. The cell is made self-consistent, without spin, with a whole 1s electron or half of one taken from that O and from the cell, in the meta-GGA r²SCAN or LAK. With that density held, the empty levels are found at four special k-points. A line's energy is its level, plus the cost in total energy of the whole hole in the same functional, plus one constant for each method, which puts crystalline ZnO's highest peak at 537.6 eV, the median of seven published spectra, which span 1.1 eV. Lines are Gaussians, 1 eV wide at half height, and there are no vibrations or excitations of a second electron. Everything is for 528 to 548 eV. The edge is where the cross-section first reaches 0.25 Mb, the mean energy is weighted by it, and a peak is a maximum that stands out by 3% of the highest. An initial-state shift is the depth of r²SCAN's 1s level with no hole, less the mean in the perfect cell. For that, the levels of the half of the atoms that lie furthest from the defect are aligned with the perfect cell's. The O is the hydroxyl's, or at a vacancy the one within 4 Å whose level the vacancy changes most, up or down. It's compared with the O at the same site of the perfect film. A film's spectrum would be the mean over all its O. The initial-state shifts aren't corrected for the charged defect's periodic images or background. In, Ga and Zn count as bonded to O within 2.65, 2.35 and 2.5 Å, and to H within 2.45, 2.2 and 2.25, and H to O within 1.3.", "film's_making": "The film is modelled by 8 cubic, periodic and stoichiometric cells of 168 atoms, with no surface and no hydrogen of their own. A learned potential cooled each from a melt, at 30 K/ps from 1,900 to 700 K, at no pressure. Most compositions were cooled more slowly, but those like this one then tend to crystallise. r²SCAN relaxed the cells to zero pressure, though a cube keeps a shear stress of about 1 GPa, and aged them: it put a vacancy (neutral, and +2) or a proton at each O, or a hydride beside each metal atom, relaxed, undid that and relaxed again, and kept any form that was over 0.04 eV lower with no O–O or metal–metal bond. A wider search can still find lower ones. A sputtered or ALD film isn't made so, and its structure may differ.", "known_errors": "At three sites in r²SCAN with a whole hole, a 3×3×3 mesh in place of the four k-points changed the cross-section by 1% on average, and moved the edge and peaks by at most 0.1 eV, though a faint peak can come or go. No larger cell was tried, and no second code has repeated a spectrum.", "lab_check": "Six measured peaks of crystalline β-Ga₂O₃, In₂O₃ and Mg(OH)₂ were compared with our nearest ones. On the scale that we had fixed beforehand, from the highest peaks of ZnO and MgO, r²SCAN's with a whole hole were 1.0 eV off on average, or 30% of the peaks' spacing, which misses our bar of 15%. That matched different peaks of MgO, so after seeing the spectra we set the scale here on ZnO alone. On it the miss is 0.5 eV (15%) with a whole hole in either functional, which is no fresh test. Half a hole does as well on the oxides, but gives no separate first peak in the hydroxide. The heights weren't checked, and we found no measured spectrum of a film like these or of a defect.", "series": "O K edges: added H atoms in amorphous In–Zn oxide (In:Zn = 2:1)", "cell": {"name": "cell 2, site 128", "atoms_with_no_defect": "In48 Zn24 O96", "side_Å": 13.0, "film's_density_g/cm³": 6.48}, "charge": "+1", "hydrogen_is": "a hydroxyl", "atoms_within_4_Å_of_the_defect_or_described_below,_by_their_numbers_in_this_cell,_xyz_in_Å": "H 168: 0.00 0.00 0.00; O 127: -0.64 0.11 0.74; O 81: 0.78 -0.63 -1.49; Zn 57: -1.35 -1.78 0.61; In 4: 2.52 -0.31 -0.37; In 20: -1.95 1.71 -0.12; Zn 53: 0.37 0.42 2.58; O 108: 1.98 1.83 -0.42; O 163: 1.98 -0.74 1.75; In 41: 0.19 0.84 -2.78; O 147: -0.68 2.38 -1.70; O 128: -2.83 0.30 -1.42; O 152: -1.37 -2.67 -1.20; In 38: 0.67 -2.79 -1.79; O 88: -0.26 -3.02 1.67; O 121: 2.37 -2.57 -0.50; O 102: -0.99 3.21 1.19; O 124: -3.10 -1.55 1.35; O 113: 1.36 2.19 2.70; In 42: 0.50 3.72 -0.55; In 21: 1.88 -2.93 1.62; O 133: -1.63 0.79 3.40; In 22: -2.41 -1.39 -2.68", "O": "atom 127", "is": "a hydroxyl's O", "neighbours_(and_how_many_O_each_metal_has)": "Zn at 2.02 Å (4 O), Zn at 2.13 Å (5 O), In at 2.24 Å (6 O); H at 0.982 Å", "from_the_defect_Å": 0.98, "in_the_perfect_film": "Zn at 1.96 Å (4 O), Zn at 2.01 Å (5 O), In at 2.09 Å (5 O), In at 2.52 Å (6 O)", "moved_from_there_Å": 0.36, "initial-state_shift_in_r²SCAN_eV": 0.88, "of_which_the_change_from_the_perfect_film_eV": 0.97, "absorption_in_the_perfect_film": {"cross-section_in_Mb_at_every_0.5_eV_from_528_eV": {"r²SCAN, whole hole": "0.00 0.00 0.00 0.00 0.01 0.04 0.11 0.22 0.39 0.58 0.71 0.73 0.77 0.96 1.06 1.00 1.02 1.00 0.80 0.67 0.67 0.61 0.51 0.45 0.42 0.40 0.39 0.36 0.32 0.28 0.25 0.25 0.26 0.26 0.26 0.29 0.37 0.43 0.45 0.45 0.45", "r²SCAN, half a hole": "0.00 0.00 0.00 0.01 0.04 0.09 0.15 0.24 0.38 0.57 0.70 0.71 0.74 0.92 1.03 1.13 1.27 1.21 1.01 0.96 0.94 0.83 0.71 0.62 0.55 0.52 0.50 0.44 0.38 0.31 0.29 0.31 0.30 0.29 0.30 0.36 0.44 0.48 0.47 0.47 0.49", "LAK, whole hole": "0.00 0.00 0.00 0.00 0.01 0.05 0.11 0.23 0.39 0.57 0.70 0.72 0.77 0.98 1.07 0.99 1.01 0.96 0.76 0.63 0.63 0.58 0.48 0.43 0.40 0.38 0.37 0.35 0.31 0.27 0.25 0.24 0.26 0.26 0.25 0.28 0.35 0.42 0.44 0.44 0.45"}, "peaks_in_eV_(and_Mb)": {"r²SCAN, whole hole": "534.9 (1.07), 536.2 (1.03)", "r²SCAN, half a hole": "536.1 (1.28)", "LAK, whole hole": "534.9 (1.08)"}, "edge_eV": {"r²SCAN, whole hole": 531.59, "r²SCAN, half a hole": 531.53, "LAK, whole hole": 531.57}, "mean_energy_eV": {"r²SCAN, whole hole": 538.21, "r²SCAN, half a hole": 538.34, "LAK, whole hole": 538.16}}, "absorption_with_the_defect": {"cross-section_in_Mb_at_every_0.5_eV_from_528_eV": {"r²SCAN, whole hole": "0.00 0.00 0.00 0.00 0.00 0.00 0.00 0.00 0.02 0.05 0.10 0.17 0.27 0.44 0.68 0.93 1.21 1.41 1.40 1.39 1.30 0.96 0.86 0.90 0.91 0.86 0.71 0.51 0.42 0.40 0.39 0.37 0.33 0.30 0.28 0.26 0.25 0.23 0.24 0.30 0.35", "r²SCAN, half a hole": "0.00 0.00 0.00 0.00 0.00 0.00 0.00 0.01 0.04 0.07 0.11 0.16 0.23 0.34 0.48 0.68 0.99 1.11 1.04 1.18 1.24 1.06 1.08 1.16 1.27 1.31 1.12 0.87 0.73 0.65 0.60 0.52 0.44 0.39 0.36 0.33 0.30 0.28 0.32 0.38 0.40", "LAK, whole hole": "0.00 0.00 0.00 0.00 0.00 0.00 0.00 0.00 0.02 0.04 0.09 0.15 0.25 0.41 0.65 0.90 1.19 1.47 1.47 1.40 1.31 0.98 0.81 0.85 0.87 0.84 0.71 0.52 0.40 0.38 0.38 0.36 0.33 0.30 0.28 0.26 0.25 0.24 0.23 0.28 0.34"}, "peaks_in_eV_(and_Mb)": {"r²SCAN, whole hole": "536.7 (1.42), 539.8 (0.91)", "r²SCAN, half a hole": "536.4 (1.11), 537.8 (1.26), 540.4 (1.32)", "LAK, whole hole": "536.7 (1.50), 540.0 (0.87)"}, "edge_eV": {"r²SCAN, whole hole": 533.92, "r²SCAN, half a hole": 534.12, "LAK, whole hole": 534.02}, "mean_energy_eV": {"r²SCAN, whole hole": 539.13, "r²SCAN, half a hole": 539.82, "LAK, whole hole": 539.12}}, "change_from_the_perfect_film_eV": {"edge": {"r²SCAN, whole hole": 2.33, "r²SCAN, half a hole": 2.59, "LAK, whole hole": 2.45}, "mean energy": {"r²SCAN, whole hole": 0.92, "r²SCAN, half a hole": 1.48, "LAK, whole hole": 0.96}}, "run_times": ["r²SCAN ground state, with core levels and field gradients, in VASP, 2 runs (168 to 169 atoms): 731 to 1,026 s each on 16 vCPUs (AMD EPYC).", "r²SCAN single point with a core hole, and its absorption at that density, in VASP, 2 runs (168 to 169 atoms): 1,797 to 2,169 s each on 16 vCPUs (Intel Xeon).", "r²SCAN single point with half a core hole, and its absorption at that density, in VASP, 2 runs (168 to 169 atoms): 1,303 to 2,592 s each on 16 vCPUs (AMD EPYC).", "LAK single point with a core hole, and its absorption at that density, in VASP, 2 runs (168 to 169 atoms): 1,574 to 2,305 s each on 16 vCPUs (AMD EPYC, Intel Xeon).", "LAK ground state, with core levels and field gradients, in VASP, 2 runs (168 to 169 atoms): 475 to 546 s each on 16 vCPUs (AMD EPYC)."]}